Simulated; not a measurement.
{"formula": "Sr7Zr(BO3)6", "space_group": "R-3", "property": "surface energy and band edges", "of": {"face": "(1 0 -1 1)", "terminations": ["Sr, with O at 0.35 Å beneath it as cut", "BO, with O at 0.16 Å beneath it as cut"]}, "method": {"name": "r²SCAN on a slab, with HSE06 for the band edges that are marked so", "program": "dft", "known_error": "In our tests on ten faces, ionisation energies were on average 0.4 eV off in HSE06 and 0.8 in r²SCAN, and up to 1.1 and 1.7 too low (MgO), and seven faces' affinities 0.3 and 0.4 eV off on average, and up to 0.9 and 1.2; the surface energy is untested."}, "notes": ["The band edges are the crystal's own, and leave out the face's states in the gap, which either side may hold.", "The cut breaks 15.0 Sr–O (2.48 to 2.68 Å) and 1.7 B–O (1.41 Å) bonds per nm², for the two new faces together.", "The slab's two sides differ, so its energy and stress are their means, and any pair of numbers is in the order of the terminations.", "The slab is bare and stoichiometric. A learned potential (PET-OMat) chose its cut and starting positions, from which r²SCAN relaxed it, with its middle held. A reconstruction may have been missed.", "The remaining notes are on the crystal's structure and ground state.", "The gap in r²SCAN is typically 20 to 30% too narrow, by our tests."], "caution": "Some of these results are doubtful; see the notes after them.", "values": {"mean_surface_energy_J_per_m2": 0.94, "ionisation_energy_eV": [4.92, 6.5], "electron_affinity_eV": [0.24, 1.82], "ionisation_energy_hse06_eV": [5.74, 7.35], "electron_affinity_hse06_eV": [-0.12, 1.49], "filled_surface_states_above_valence_top_eV": 0.64, "mean_tensile_surface_stress_averaged_over_directions_N_per_m": 0.3, "outer_atoms_move_out_from_slab_middle_A": [{"Sr": -0.4}, {"O": -0.18, "B": -0.07}]}, "structure": {"cell": {"a": 12.511, "c": 9.448}, "sites": [["Sr", "3a", 0, 0, 0], ["Sr", "18f", 0.0415, 0.4618, 0.3177], ["Zr", "3b", 0, 0, 0.5], ["B", "18f", 0.055, 0.1997, 0.2426], ["O", "18f", 0.0093, 0.7441, 0.7973], ["O", "18f", 0.0423, 0.1575, 0.3837], ["O", "18f", 0.0501, 0.8678, 0.1564]], "relaxed_in": "r²SCAN", "starting_structure": "a calculated one from the Materials Cloud three-dimensional crystals database, as copied in the data set Massive Atomic Diversity", "slab": {"atoms": 96, "thickness_A": 21.4, "surface_cell": {"a": 7.88, "b": 7.88, "gamma": 105.1}}}, "ground_state": {"method": "r²SCAN", "program": "dft", "energy_above_hull_meV_per_atom": 0, "magnetic_order": "none"}, "notes_on_the_results": {"notes": ["Relaxing moves O atoms by up to 1.5 Å, so the values are of a face that has rearranged, and may no longer end as it was cut."]}, "run_times": {"this_property": ["The learned potential PET-OMat, first guess at the structure, which DFT may not use (32 atoms): 11 s on 4 vCPUs (Intel Xeon).", "The learned potential PET-OMat, screening and relaxations of candidate slabs, 5 runs: from 13 s (at most 128 atoms) to 27 min (at most 128 atoms, 12 faces) on 16 vCPUs, summing to 49 min.", "r²SCAN relaxation in a fixed cell, 6 runs (cell with vacuum): from 1.8 min (64 atoms, 9 k-points, 7 steps) to 5.1 min (160 atoms, 3 k-points, 8 steps) on 16 vCPUs (Intel Xeon), summing to 21 min.", "r²SCAN single point, 11 runs: from 21 s (64 atoms, 4 k-points, cell with vacuum) to 4.2 min (192 atoms, 6 k-points, cell with vacuum) on 16 vCPUs (Intel Xeon), summing to 17 min.", "r²SCAN single point, 2 runs (32 atoms): 30 s (30 k-points) and 55 s (36 k-points) on 4 vCPUs (Intel Xeon).", "r²SCAN single point with band energies, 3 runs (cell with vacuum): from 3.1 min (96 atoms, 9 k-points, bands at 20 k-points) to 8.3 min (192 atoms, 6 k-points, bands at 14 k-points) on 16 vCPUs (Intel Xeon), summing to 18 min.", "r²SCAN single point with band energies (32 atoms, 3×3×3 k-mesh, bands at 1 k-point): 23 s on 4 vCPUs (Intel Xeon).", "HSE06 single point with band energies (32 atoms, 3×3×3 k-mesh, bands at 1 k-point): 27 s on 16 vCPUs (AMD EPYC).", "HSE06 single point, 3 runs (cell with vacuum): from 94 s (64 atoms, 4 k-points) to 8.4 min (160 atoms, 2 k-points) on 16 vCPUs (Intel Xeon), summing to 13 min.", "Together these used 31 vCPU-hours.", "These runs were for 3 cuts of its faces together."]}}